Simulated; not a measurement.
{"formula": "AcSi3N5", "space_group": "P2_12_12_1", "property": "relaxed structure and formation energy", "method": {"name": "r²SCAN", "program": "dft", "known_error": "On compounds other than oxides and halides in our tests, it missed measured formation enthalpies by 0.06 eV per atom and volumes by 1.6% on average."}, "notes": ["A learned potential took the relaxation's first steps, and DFT finished it. No distortion of lower symmetry was looked for, except any that an order of spins or orbitals brings, so the crystal may be unstable against one.", "The values with spin–orbit coupling rest on a further run, with no atom moved. All the others leave it out.", "The hull is built from a list of measured and predicted phases of these elements, in the same method. Most of those were relaxed by a learned potential and then loosely by DFT, which in a few left the potential's cell as it was.", "A label such as Si1 counts that element's sites, in the structure's order.", "The formation energy is relative to fcc Ac, diamond Si and N₂ molecules.", "Our list of phases has no other structure of this formula, so none was compared.", "Actinium has no stable isotope, so this crystal is radioactive.", "The gap in r²SCAN is typically 20 to 30% too narrow, by our tests."], "structure": {"cell": {"a": 4.876, "b": 7.886, "c": 11.475}, "sites": [["Ac", "4a", 0.0037, 0.0566, 0.1641], ["Si", "4a", 0.0106, 0.4684, 0.0424], ["Si", "4a", 0.0002, 0.6637, 0.6569], ["Si", "4a", 0.0228, 0.2944, 0.5842], ["N", "4a", 0.0272, 0.342, 0.925], ["N", "4a", 0.1391, 0.2085, 0.7096], ["N", "4a", 0.163, 0.3901, 0.1638], ["N", "4a", 0.1713, 0.9846, 0.9101], ["N", "4a", 0.1838, 0.6558, -0.002]], "relaxed_in": "r²SCAN", "before_relaxation": {"source": "a guess, made by putting other elements into another crystal's structure, and relaxing or resizing it with learned potentials", "space_group": "P2_12_12_1", "cell": {"a": 4.873, "b": 7.885, "c": 11.52}, "sites": [["Ac", "4a", 0.0004, 0.0549, 0.1668], ["Si", "4a", 0.0033, 0.4689, 0.042], ["Si", "4a", 0.0066, 0.6652, 0.6555], ["Si", "4a", 0.0255, 0.2947, 0.584], ["N", "4a", 0.0243, 0.3446, 0.9242], ["N", "4a", 0.1268, 0.2082, 0.7106], ["N", "4a", 0.1566, 0.3886, 0.162], ["N", "4a", 0.1634, 0.9872, 0.9115], ["N", "4a", 0.1737, 0.6584, 0.0019]]}}, "values": {"formation_energy_eV_per_atom": -1.474, "energy_above_hull_meV_per_atom": 0, "cohesive_energy_eV_per_atom": 6.08, "band_gap_eV": 4.04, "gap_is_direct": true, "least_direct_gap_eV": 4.04, "density_g_per_cm3": 5.74, "volume_Å3_per_atom": 12.26, "magnetic_order": "none", "formation_energy_with_spin_orbit_eV_per_atom": -1.473, "band_gap_with_spin_orbit_eV": 4.04, "least_direct_gap_with_spin_orbit_eV": 4.04, "dimensions_of_bonding": 3, "is_polar": false, "nearest_neighbours_Å": {"Si–N": 1.68, "Ac–N": 2.51}, "neighbours": {"Ac": "9 N at 2.51 to 3.25 Å and 5 Si at 3.27 to 3.44 Å [1 more N at 3.55 Å]", "Si1 and Si3": "4 N at 1.68 to 1.78 Å [SiN₄ tetrahedron, angles 103 to 119°]", "Si2": "4 N (2 at 1.70, 1 at 1.71 and 1 at 1.81 Å), 5 Si at 2.92 to 3.32 Å and 2 Ac at 3.27 and 3.30 Å [SiN₄ tetrahedron, angles 106 to 113°]", "N1 and N2": "2 Si at 1.68 to 1.71 Å (135 to 159° apart) and 2 Ac at 2.66 to 2.95 Å", "N3": "2 Si at 1.70 Å (118° apart) and 2 Ac at 2.51 and 2.74 Å", "N4": "3 Si (1 at 1.77, 1 at 1.78 and 1 at 1.81 Å) and 2 Ac at 3.08 and 3.25 Å", "N5": "3 Si (1 at 1.76 and 2 at 1.78 Å) and 1 Ac at 2.95 Å"}, "lowest_mixture_of_other_formulas": [{"formula": "Ac3Si6N11", "space_group": "P4bm", "share_of_atoms": 0.741, "formation_energy_eV_per_atom": -1.487, "structure_is_by_analogy": true}, {"formula": "Si3N4", "space_group": "P6_3/m", "share_of_atoms": 0.259, "formation_energy_eV_per_atom": -1.283, "structure_is_from": "the Materials Project"}], "energy_above_that_mixture_meV_per_atom": -41}, "notes_on_the_results": {"notes": ["Through its 9 N, Ac shares edges with 2 Ac and 7 Si, and corners with 4 Ac and 7 Si. Through its 4 N, Si1 shares edges with 3 Ac, and corners with 1 Ac and 6 Si (Si–N–Si 113 to 159°). Through its 4 N, Si2 shares edges with 3 Ac, and corners with 2 Ac and 5 Si (Si–N–Si 113 to 159°). Through its 4 N, Si3 shares an edge with 1 Ac, and corners with 4 Ac and 7 Si (Si–N–Si 113 to 135°).", "The relaxed crystal is itself among the listed phases, one built by analogy with a form of LaSi₃N₅.", "No moments survive from a start with parallel spins.", "The band gap is direct, at Γ."]}, "run_times": {"relaxation_and_ground_state": ["The learned potential PET-MAD, first guess at the structure, which DFT may not use (36 atoms): 29 s on 4 vCPUs (Intel Xeon).", "r²SCAN single point, 2 runs (36 atoms): 20 s (16 k-points) and 2.1 min (24 k-points, spin-polarised) on 4 vCPUs (Intel Xeon).", "r²SCAN single point (36 atoms, 96 k-points): 25 s on 16 vCPUs (Intel Xeon).", "r²SCAN relaxation (36 atoms, 24 k-points, 8 steps): 2.2 min on 16 vCPUs (Intel Xeon).", "r²SCAN single point with band energies, 2 runs (36 atoms, 24 k-points): 21 s (bands at 9 k-points) and 67 s (bands at 62 k-points) on 16 vCPUs (Intel Xeon).", "r²SCAN single point with band energies, 2 runs (36 atoms, 24 k-points, bands at 6 k-points): 47 to 55 s each on 4 vCPUs (Intel Xeon).", "r²SCAN+SOC single point with band energies (36 atoms, 16 k-points, bands at 14 k-points): 4.5 min on 16 vCPUs (Intel Xeon).", "Together these used 2.6 vCPU-hours."]}}